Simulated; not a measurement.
{"formula": "ZnSb2O6", "space_group": "P4_2/mnm", "property": "Seebeck coefficient against doping and temperature", "of": {"carriers": "electrons"}, "method": {"name": "Boltzmann equation at a constant relaxation time, on HSE06's bands with spin–orbit coupling, as our own script fitted them to its levels and r²SCAN's", "program": "The DFT code and BoltzTraP2 26.3.1", "known_error": "In our only tests with gaps over 1 eV in r²SCAN, on three oxides and TiCoSb, whose gaps reach 2.2 eV, it fell short of all 14 measured coefficients, typically by a third. Our checks add no k-points between the lines that a note describes, so a value can occasionally be off by several times what they show, above all where many bands cross near an edge, as in a supercell."}, "notes": ["Each mass is that of one parabolic band with as many electrons and the same conductivity or Seebeck coefficient.", "The values without an axis are for grains of all orientations side by side.", "While one sign of carrier conducts, the coefficient depends on how the relaxation time changes with energy, and not on its length. The second set of values has scattering in proportion to the density of states, which in doped crystals missed measurements by more, nearly always falling short, and sometimes had the wrong sign.", "The highest power factor is sought among the dopings of 10¹⁷ to 10²¹ per cm³ that give the coefficient the carriers' own sign, and leave the Fermi level within 0.5 eV of the gap.", "Doping only moves the Fermi level in the static crystal's bands, which is crude at 10²¹ per cm³. Phonon drag and polarons are left out, and whether the crystal can be so doped or so heated isn't calculated.", "The remaining notes are on the crystal's structure and ground state.", "The gap of an oxide of Zn, Cd, In or tetravalent Sn in r²SCAN is often half the real one."], "values": {"net_doping_per_cm3": [1e+18, 1e+19, 1e+20, 1e+21], "seebeck_coefficient_microvolt_per_K": {"300 K": [-322, -142, -38, null], "600 K": [-411, -220, -74, null], "900 K": [-465, -271, -106, null]}, "seebeck_coefficient_with_scattering_by_density_of_states_microvolt_per_K": {"300 K": [-278, null, -21, null], "600 K": [-364, -176, -44, null], "900 K": [-414, -222, -67, null]}, "seebeck_coefficient_by_axis_microvolt_per_K": {"a": {"300 K": [-322, -142, -38, null], "600 K": [-411, -220, -74, null], "900 K": [-465, -271, -106, null]}, "c": {"300 K": [null, null, -38, null], "600 K": [-411, -220, -74, null], "900 K": [-465, -270, -105, null]}}, "conductivity_over_relaxation_time_1e18_per_ohm_m_s": {"300 K": [0.11, 1.0, 9.5, null], "600 K": [0.1, 1.0, 9.3, null], "900 K": [0.099, 0.98, 9.2, null]}, "conductivity_over_relaxation_time_by_axis_1e18_per_ohm_m_s": {"a": {"300 K": [0.099, 0.98, 8.8, null], "600 K": [0.096, 0.95, 8.7, null], "900 K": [0.093, 0.92, 8.6, null]}, "c": {"300 K": [null, 1.2, 11, null], "600 K": [0.12, 1.1, 11, null], "900 K": [0.11, 1.1, 10, null]}}, "fermi_level_above_the_conduction_band_bottom_eV": {"300 K": [-0.03, 0.05, 0.28, null], "600 K": [-0.12, 0.02, 0.27, null], "900 K": [-0.23, -0.03, 0.26, null]}, "conductivity_mass_in_electron_masses": {"300 K": [0.27, 0.27, 0.3, null], "600 K": [0.27, 0.28, 0.3, null], "900 K": [0.28, 0.29, 0.31, null]}, "seebeck_mass_in_electron_masses": {"300 K": [0.26, 0.26, 0.27, null], "600 K": [0.26, 0.26, 0.27, null], "900 K": [0.27, 0.27, 0.28, null]}, "highest_power_factor_over_relaxation_time_1e10_W_per_m_K2_s": {"300 K": 2.1, "600 K": 5.9, "900 K": 11}, "doping_at_that_power_factor_per_cm3": {"300 K": 1e+19, "600 K": 3e+19, "900 K": 6e+19}, "seebeck_coefficient_at_that_power_factor_microvolt_per_K": {"300 K": -132, "600 K": -132, "900 K": -136}, "gap_of_these_bands_eV": 2.77}, "structure": {"cell": {"a": 4.682, "c": 9.294}, "sites": [["Zn", "2a", 0, 0, 0], ["Sb", "4e", 0, 0, 0.3322], ["O", "4f", 0.3111, 0.3111, 0], ["O", "8j", 0.3007, 0.3007, 0.3267]], "relaxed_in": "r²SCAN", "starting_structure": "a measured one from the Crystallography Open Database"}, "ground_state": {"method": "r²SCAN", "program": "dft", "energy_above_hull_meV_per_atom": 0, "magnetic_order": "none"}, "notes_on_the_results": {"notes": ["The bands are r²SCAN's, corrected by a fit to HSE06's own levels at 36 k-points. Near the edges the fit misses a point that is left out of it by about 4 meV, on average.", "The bands have a gap of 2.77 eV, against a gap of 1.66 eV in r²SCAN with spin–orbit coupling.", "Within 0.3 eV of their bottom, the conduction bands have minima at Γ (one valley).", "The sums count the calculated bands' states within 1.2 eV of the band edges, with BoltzTraP2's limit on the Fermi function's argument (fd._FD_XMAX) set to 60. For the second set, our script finds the mean squared velocity at each energy in bins of 0.005 meV, on up to eight randomly shifted k-meshes.", "BoltzTraP2 interpolated the bands from 466 k-points that symmetry leaves distinct, and misses further points near the edges by about 3 meV. The crystal's lattice planes lie up to 9.3 Å apart, so each k-point near a band edge was put on a line of 12 across the zone, at right angles to those planes. As a check, the sums were repeated with lines of half as many, and with a Fourier series that is smoother from one line to the next, each time with other random shifts. That changes the given tables of Seebeck coefficients and conductivities by 4% or less, with a coefficient's size taken as at least 86 μV/K and at most 500. Any that it changes by over 5%, or doesn't give, is null, as is an axis's coefficient wherever its conductivity is. So is any mass or power factor that rests on one, or itself changes by over 10%, or whose best doping isn't settled.", "A Seebeck coefficient is also null where the Fermi level would lie over 0.5 eV beyond the gap, which wasn't calculated."]}, "run_times": {"this_property": ["r²SCAN+SOC single point with band energies, 10 runs (18 atoms, 75 k-points): from 8 s (bands at 4 k-points) to 33 s (bands at 87 k-points) on 16 vCPUs, summing to 4.0 min.", "Gaussian-process model of a hybrid's correction to the bands, 3 runs: 2 to 3 s each on 4 vCPUs (AMD EPYC), summing to 8 s.", "HSE06+SOC single point with band energies, 2 runs (18 atoms, 18 k-points, light settings): 1.7 min (bands at 12 k-points) and 3.0 min (bands at 18 k-points) on 16 vCPUs (AMD EPYC).", "BoltzTraP2, band interpolation and Boltzmann transport, 3 runs (18 atoms, 13 bands): from 14 s (466 irreducible k-points) to 17 s (331 irreducible k-points) on 4 vCPUs (Intel Xeon), summing to 46 s.", "BoltzTraP2, band interpolation and search for valleys (18 atoms, 13 bands, 221 irreducible k-points): 3 s on 4 vCPUs (Intel Xeon).", "Together these used 2.4 vCPU-hours."]}}